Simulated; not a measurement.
{"reaction": "[Ti(OH)₄(H₂O)₂] + C₈H₆O₄ ⇌ [Ti(C₈H₅O₄)(OH)₃(H₂O)₂] + H₂O", "what": "Exchange of hydroxide, oxide or water for C₈H₆O₄, to give Ti(IV) with 1 × phthalate, at a net charge of 0", "ligand": {"name": "phthalate", "as_a_neutral_molecule": "C₈H₆O₄", "SMILES_without_its_movable_protons,_and_with_its_donors_numbered": "[O-:1]C(=[O:2])c1ccccc1C([O-:3])=[O:4]"}, "about": "An equilibrium in water at 25 °C and infinite dilution, of the sort that decides what wet etches, cleans and polishes dissolve and keep in solution. A complex here has one central atom, and is given in its lowest form found, with whatever number of bound waters that has. Ions and ligands are crossed to fill series, so many of these species would really precipitate, polymerise or react further, or form too slowly to be seen, and none of that is considered.", "series": ["Exchange of hydroxide, oxide or water for C₈H₆O₄, to give M(IV) with 1 × phthalate, at a net charge of 0", "Exchange of hydroxide, oxide or water for L, with a charge of 0, to give Ti(IV) with 1 × L, at a net charge of 0", "Exchange of hydroxide, oxide or water for C₈H₆O₄, to give Ti(IV) with n × phthalate, at a net charge of 0", "Exchange of hydroxide, oxide or water for C₈H₆O₄, to give Ti(IV) with 1 × phthalate, at a net charge of q"], "method": {"solvent": "There are two models of the water, both inside a continuum. The fuller one gives each solute 12 explicit outer waters, beyond any that are bound to its centre. The other has no outer waters. The continuum has no hydrogen bonds, and hydrates small or highly charged ions too weakly, so without outer waters a reaction that neutralises charge is often too favourable by many powers of ten.", "structures": "The learned potential OrbMol-v2, with a cheap continuum and corrections from DFT, searched the number of bound waters, the donors, the protons' places, the shape and the conformation. The lowest forms were then relaxed in B3LYP-D4 by PySCF, in C-PCM water with SMD's radii, with def2-SVP on H to F, def2-TZVP on heavier atoms (less the main groups' f functions), and diffuse functions on N, chalcogens and halogens. They were ranked by their free energy in ωB97M-V, the main method, less 8 kJ/mol for each bound water, which is our estimate of its gain from outer waters. The lowest was given outer waters, as were any close second and any likely form with one or two more bound waters, which may last only among outer ones. The lowest of those was then taken, by that method and the potential's vibrations, or by DFT's own where those were in doubt. It's used in every method. The model with no outer waters uses the form from which that cluster was begun, which needn't be its own lowest. Except under its clusters, a species is described below as it is with no outer waters.", "outer_waters": "The learned potential searched about 250 arrangements of the outer waters on that form, and B3LYP-D4 relaxed the whole of the likeliest cluster in which the solute keeps its protons and ligands. Its vibrations are from one-sided differences of DFT's forces, less the potential's estimate of their anharmonic error. A solute X has the chemical potential of X(H₂O)₁₂, less that of (H₂O)₁₂ at a twelfth of the liquid's concentration. One minimum so stands for the liquid's many arrangements. Bound waters may come off as it relaxes, which leaves more than 12 outer ones, and those further ones are subtracted at water's own chemical potential. The solute's conformation isn't searched again among the waters, so it may keep an inner hydrogen bond that they would really open. A free ligand, or an ion with only water's ligands, usually has the mean of two or three independent searches. Any CCSD(T) value with outer waters is ωB97M-V's, plus what CCSD(T) changes in the reaction without them, in which each proton is for this counted as H₃O⁺ less H₂O. There is none if a species has another form among the waters.", "free_energies": "All methods share the terms for nuclear motion: a rigid rotor with B3LYP-D4's unscaled harmonic vibrations, from differences of its forces, with Grimme's free-rotor entropy for modes under about 100 cm⁻¹. Small imaginary wavenumbers, which waters' nearly free turns often give, count as real. The terms include the spin's multiplicity and the symmetry number, which for a complex and its clusters is that of its donors on the nearest ideal polyhedron, halved if it's chiral and its ligand isn't. A linear complex has the whole molecule's, if that is larger. Other forms, conformers and orbital degeneracy aren't counted. Solutes are at 1 mol/L, and water is the pure liquid.", "stand_ins": "So it searched again, with a closed-shell element standing in for the centre, for the outer waters of [Ti(OH)₄(H₂O)₂], and for the outer waters of [Ti(C₈H₅O₄)(OH)₃(H₂O)₂]. DFT relaxed both results with the real element, and the second was taken if it was clearly lower or a new form.", "energies": "Final energies are single points by PySCF, in the def2-TZVPD basis with density fitting, in SMD's continuum of water at 25 °C, with SMD18's radii for Br and I and at least 2 Å for each metal. Elements past Kr have def2's scalar-relativistic core potentials, and there is no other relativity, no spin–orbit coupling and no counterpoise correction. The second continuum is C-PCM, with 1.2 times the van der Waals radii (1.32 Å for H, and at least 2.4 Å for metals) and no surface tensions. The values in a vacuum are on the same structures. There most ions with two or more negative charges don't bind their last electrons, which only the basis holds in. ωB97M-V was repeated in def2-QZVPPD, as a check of the basis. Psi4 repeated ωB97M-V as a second code, with PCMSolver's IEF-PCM on the same spheres, in the median of five tilings. It began from PySCF's orbitals in a small basis, and took from PySCF SMD's surface tensions and any core potentials' integrals.", "water": "With outer waters, a water molecule's chemical potential is the step from (H₂O)₁₂ to (H₂O)₁₃, by the means of about 16 searches of each. Without them, it's that of one molecule in the continuum, at 55.34 mol/L.", "properties": "Charges, spins and Wiberg's bond orders are of ωB97M-V's orbitals in SMD, in intrinsic atomic orbitals that are built on the free atoms' Hartree–Fock orbitals. The frontier levels are that calculation's too, where the lowest empty one is often a diffuse state, and the dipole is about the centre of mass.", "tests": "Of 464 species that were searched again with twice the starts, 13 came out over 14 kJ/mol lower with outer waters, which is 2.5 powers of ten in a constant, and 13 as much higher. The largest fall was 25 kJ/mol. Of 925 searches of outer waters on ions that had several, 1 ended over 25 kJ/mol above their middle one, or the lower of two. Such a stray is left out, but wouldn't be noticed in a complex with a ligand, which nearly always has only one. In 189 reactions with no outer waters, ωB97M-V/def2-QZVPPD was 2.9 kJ/mol from the main method on average (4.2% of their free energies' mean size). In 189 reactions with no outer waters, ωB97M-V by Psi4 was 0.9 kJ/mol from the main method on average (1.3% of their free energies' mean size).", "runs": "The runs below include those on rival forms, whose warnings needn't apply to the forms that are used."}, "results": [{"model": "with 12 outer waters", "equation": "[Ti(OH)₄(H₂O)₂] + C₈H₆O₄ ⇌ [Ti(C₈H₅O₄)(OH)₃(H₂O)₂] + H₂O", "known_error": "We found too few measured constants of this sort to check it. As a rough guide, this is the check of our binding constants. Against 553 binding constants that were measured, or follow from measured constants, ωB97M-V's values with 12 outer waters were 2.5 powers of ten off on average (50% of their mean size), with a mean error of +1.8.", "scatter": "Independent searches of one solute's outer waters scatter by about 6 kJ/mol, which here is a standard deviation of about 1.4 in the value.", "log₁₀ K of exchange": {"ωB97M-V": 8.4, "PBE0-D3(BJ)": 8.1, "r²SCAN-D4": 7.6}, "agreement": "The 3 methods agree in sign, and span 0.8, or 10% of ωB97M-V's value. They share the structures and the model of the water, whose errors aren't in that spread."}, {"model": "with no outer waters", "equation": "[Ti(OH)₄(H₂O)₂] + C₈H₆O₄ ⇌ [Ti(C₈H₅O₄)(OH)₃(H₂O)₂] + H₂O", "known_error": "We found too few measured constants of this sort to check it. As a rough guide, this is the check of our binding constants. Against 553 binding constants that were measured, or follow from measured constants, ωB97M-V's values with no outer waters were 9.3 powers of ten off on average (185% of their mean size), with a mean error of +9.3.", "log₁₀ K of exchange": {"ωB97M-V": 5.8, "PBE0-D3(BJ)": 6.2, "r²SCAN-D4": 6.0, "LC-ωPBE-D3(BJ)": 6.2}, "agreement": "The 4 methods agree in sign, and span 0.4, or 7% of ωB97M-V's value. They share the structures and the model of the water, whose errors aren't in that spread.", "in_another_continuum": {"ωB97M-V in C-PCM": 5.4}, "repeats": {"ωB97M-V": 5.77, "ωB97M-V/def2-QZVPPD": 5.69, "ωB97M-V by Psi4": 5.74}}], "free_energy's_parts_kJ_per_mol": {"ωB97M-V energy in a vacuum": -64.4, "ωB97M-V SMD solvation": 1.9, "B3LYP-D4 nuclear motion, with spin and symmetry": 29.6, "total with no outer waters": -32.9, "ωB97M-V change to the model with outer waters": -15.0, "total with 12 outer waters": -47.9}, "species": [{"species": "[Ti(OH)₄(H₂O)₂]", "spin": "singlet", "coordination_number": 6, "shape": "distorted octahedral", "opposite_each_other": ["H₂O and OH", "H₂O and OH", "OH and OH"], "bonds_to_the_centre": [{"donor": "OH", "B3LYP-D4_lengths_Å": [1.843, 1.851, 1.873, 1.9], "ωB97M-V_bond_orders": [0.96, 0.92, 0.86, 0.77]}, {"donor": "H₂O", "B3LYP-D4_lengths_Å": [2.32, 2.424], "ωB97M-V_bond_orders": [0.22, 0.17]}], "ωB97M-V_charges_e": {"Ti": 1.49, "OH, on average": -0.43, "H₂O, on average": 0.12}, "most_positive_proton": {"on": "O", "ωB97M-V_charge_e": 0.427, "B3LYP-D4_bond_length_Å": 0.97}, "ωB97M-V_levels_eV": {"highest filled": -10.737, "lowest empty": 0.595}, "ωB97M-V_dipole_D": 10.85, "ωB97M-V_SMD_solvation_energy_kJ_per_mol": -156.3, "B3LYP-D4_zero_point_energy_kJ_per_mol": 260.5, "symmetry_number": 2, "searched": {"relaxations by the learned potential": 264, "constitutions ranked by DFT": 17, "forms that DFT began to relax": 7}, "other_forms": [{"form": "[Ti(OH)₄]", "spin": "singlet", "shape": "tetrahedral", "donors": {"OH": 4}, "free_energy_above_it_with_no_outer_waters_kJ_per_mol": {"ωB97M-V": -23.2, "PBE0-D3(BJ)": -31.7, "r²SCAN-D4": -17.3, "LC-ωPBE-D3(BJ)": -33.4}}, {"form": "[Ti(OH)₄(H₂O)]", "spin": "singlet", "shape": "trigonal bipyramidal", "donors": {"OH": 4, "H₂O": 1}, "free_energy_above_it_with_no_outer_waters_kJ_per_mol": {"ωB97M-V": -15.1, "PBE0-D3(BJ)": -18.9, "r²SCAN-D4": -11.7, "LC-ωPBE-D3(BJ)": -19.8}}], "forms_compared_with_outer_waters": {"about": "Each is from its own search, and as DFT left it. Their free energies are by ωB97M-V and the learned potential's vibrations, and are unsure by about 10 kJ/mol. ", "forms": [{"form": "[Ti(OH)₄(H₂O)₂]", "spin": "singlet", "shape": "octahedral", "donors": {"OH": 4, "H₂O": 2}, "free_energy_kJ_per_mol": 0}, {"form": "[Ti(OH)₄(H₂O)]", "spin": "singlet", "shape": "trigonal bipyramidal", "donors": {"OH": 4, "H₂O": 1}, "free_energy_kJ_per_mol": 0}, {"form": "[Ti(OH)₄]", "spin": "singlet", "shape": "tetrahedral", "donors": {"OH": 4}, "free_energy_kJ_per_mol": 4}]}, "its_clusters_with_outer_waters": [{"hydrogen_bonds_given_to_the_outer_waters": 8, "hydrogen_bonds_taken_from_them": 6, "ωB97M-V_charge_on_them_e": 0.03, "B3LYP-D4_bonds_to_the_centre_Å": {"OH": [1.845, 1.846, 1.859, 1.969], "H₂O": [2.232, 2.536]}, "ωB97M-V_chemical_potential_less_that_with_no_outer_waters_kJ_per_mol": 7.1}, {"hydrogen_bonds_given_to_the_outer_waters": 6, "hydrogen_bonds_taken_from_them": 6, "ωB97M-V_charge_on_them_e": 0.01, "B3LYP-D4_bonds_to_the_centre_Å": {"OH": [1.823, 1.834, 1.872, 1.958], "H₂O": [2.372, 2.415]}, "ωB97M-V_chemical_potential_less_that_with_no_outer_waters_kJ_per_mol": -1.8}]}, {"species": "C₈H₆O₄", "spin": "singlet", "the_ligands'_movable_protons_are_on": {"carboxyl O": 2}, "most_positive_proton": {"on": "O", "ωB97M-V_charge_e": 0.434, "B3LYP-D4_bond_length_Å": 0.976}, "ωB97M-V_most_negative_donor's_charge_e": -0.59, "ωB97M-V_levels_eV": {"highest filled": -9.762, "lowest empty": 0.223}, "ωB97M-V_dipole_D": 5.25, "ωB97M-V_SMD_solvation_energy_kJ_per_mol": -55.5, "B3LYP-D4_zero_point_energy_kJ_per_mol": 340.0, "symmetry_number": 1, "searched": {"relaxations by the learned potential": 176, "constitutions ranked by DFT": 1, "forms that DFT began to relax": 5}, "its_clusters_with_outer_waters": [{"hydrogen_bonds_given_to_the_outer_waters": 2, "hydrogen_bonds_taken_from_them": 4, "ωB97M-V_charge_on_them_e": 0.1, "ωB97M-V_chemical_potential_less_that_with_no_outer_waters_kJ_per_mol": 0.5}, {"hydrogen_bonds_given_to_the_outer_waters": 2, "hydrogen_bonds_taken_from_them": 3, "ωB97M-V_charge_on_them_e": 0.11, "ωB97M-V_chemical_potential_less_that_with_no_outer_waters_kJ_per_mol": -7.6}, {"hydrogen_bonds_given_to_the_outer_waters": 2, "hydrogen_bonds_taken_from_them": 2, "ωB97M-V_charge_on_them_e": 0.19, "ωB97M-V_chemical_potential_less_that_with_no_outer_waters_kJ_per_mol": -1.3}]}, {"species": "[Ti(C₈H₅O₄)(OH)₃(H₂O)₂]", "spin": "singlet", "coordination_number": 6, "shape": "distorted octahedral", "opposite_each_other": ["H₂O and OH", "H₂O and OH", "OH and carboxyl O of C₈H₅O₄"], "bonds_to_the_centre": [{"donor": "carboxyl O of C₈H₅O₄", "B3LYP-D4_lengths_Å": [2.061], "ωB97M-V_bond_orders": [0.4]}, {"donor": "OH", "B3LYP-D4_lengths_Å": [1.809, 1.842, 1.845], "ωB97M-V_bond_orders": [1.08, 0.96, 0.93]}, {"donor": "H₂O", "B3LYP-D4_lengths_Å": [2.239, 2.247], "ωB97M-V_bond_orders": [0.25, 0.24]}], "ωB97M-V_charges_e": {"Ti": 1.49, "C₈H₅O₄": -0.59, "H₂O, on average": 0.13, "OH, on average": -0.38}, "the_ligands'_movable_protons_are_on": {"carboxyl O": 1}, "most_positive_proton": {"on": "O", "ωB97M-V_charge_e": 0.432, "B3LYP-D4_bond_length_Å": 0.97}, "ωB97M-V_levels_eV": {"highest filled": -9.712, "lowest empty": 0.279}, "ωB97M-V_dipole_D": 15.41, "ωB97M-V_SMD_solvation_energy_kJ_per_mol": -179.1, "B3LYP-D4_zero_point_energy_kJ_per_mol": 544.9, "symmetry_number": 1, "searched": {"relaxations by the learned potential": 220, "constitutions ranked by DFT": 32, "forms that DFT began to relax": 9}, "other_forms": [{"form": "[Ti(C₈H₅O₄)(OH)₃(H₂O)]", "spin": "singlet", "shape": "octahedral", "donors": {"carboxyl O of C₈H₅O₄": 2, "OH": 3, "H₂O": 1}, "the_ligands'_movable_protons_are_on": {"carboxyl O": 1}, "free_energy_above_it_with_no_outer_waters_kJ_per_mol": {"ωB97M-V": -7.9, "PBE0-D3(BJ)": -7.0, "r²SCAN-D4": -7.1, "LC-ωPBE-D3(BJ)": -9.4}}], "B3LYP-D4_harmonic_wavenumbers_cm⁻¹": "60i 12 39 47 91 106 116 120 130 149 164 173 194 200 208 218 222 242 251 258 267 279 280 290 303 355 382 430 446 462 468 531 546 572 583 604 625 642 654 663 673 680 702 711 729 772 790 794 833 836 920 927 1002 1039 1058 1095 1134 1160 1182 1207 1279 1362 1365 1398 1475 1512 1573 1598 1603 1632 1656 1732 3191 3199 3208 3216 3292 3586 3669 3718 3786 3798 3801 3813", "B3LYP-D4_atoms_Å": "Ti 0.000 0.000 0.000; O -1.183 -0.810 -1.481; C -0.953 -1.187 -2.690; O 0.144 -1.058 -3.267; C -2.123 -1.807 -3.393; C -2.094 -1.977 -4.784; C -3.191 -2.518 -5.457; C -4.330 -2.896 -4.742; C -4.372 -2.738 -3.354; C -3.273 -2.197 -2.678; C -3.376 -2.065 -1.188; O -2.799 -3.071 -0.530; O -4.002 -1.183 -0.623; H -1.204 -1.670 -5.335; H -3.157 -2.640 -6.542; H -5.192 -3.320 -5.263; H -5.257 -3.042 -2.791; O -1.945 -0.154 1.115; O 0.025 -2.196 0.436; O 1.440 -0.133 -1.087; O -0.516 1.734 -0.347; O 0.810 0.139 1.652; H -0.709 -2.681 0.019; H -1.210 2.144 0.192; H 0.418 0.594 2.414; H 1.214 -0.438 -2.005; H -2.967 -2.975 0.429; H 0.010 -2.438 1.376; H -1.918 -0.745 1.884; H -2.733 -0.427 0.601", "forms_compared_with_outer_waters": {"about": "Each is from its own search, and as DFT left it. Their free energies are by ωB97M-V and the learned potential's vibrations, and are unsure by about 10 kJ/mol. ", "forms": [{"form": "[Ti(C₈H₅O₄)(OH)₃(H₂O)₂]", "spin": "singlet", "shape": "octahedral", "donors": {"carboxyl O of C₈H₅O₄": 1, "H₂O": 2, "OH": 3}, "the_ligands'_movable_protons_are_on": {"carboxyl O": 1}, "free_energy_kJ_per_mol": 0}, {"form": "[Ti(C₈H₅O₄)(OH)₃(H₂O)]", "spin": "singlet", "shape": "octahedral", "donors": {"carboxyl O of C₈H₅O₄": 2, "OH": 3, "H₂O": 1}, "the_ligands'_movable_protons_are_on": {"carboxyl O": 1}, "free_energy_kJ_per_mol": 11}]}, "its_clusters_with_outer_waters": [{"hydrogen_bonds_given_to_the_outer_waters": 5, "hydrogen_bonds_taken_from_them": 7, "ωB97M-V_charge_on_them_e": 0.11, "B3LYP-D4_bonds_to_the_centre_Å": {"carboxyl O of C₈H₅O₄": [2.066], "OH": [1.831, 1.856, 1.864], "H₂O": [2.107, 2.219]}, "ωB97M-V_chemical_potential_less_that_with_no_outer_waters_kJ_per_mol": -24.2}], "the_first_cluster's_B3LYP-D4_atoms_Å": "Ti 0.000 0.000 0.000; O -1.062 -1.230 -1.276; C -1.151 -1.248 -2.555; O -0.479 -0.516 -3.311; C -2.122 -2.238 -3.125; C -2.204 -2.397 -4.516; C -3.073 -3.331 -5.080; C -3.869 -4.127 -4.252; C -3.795 -3.984 -2.864; C -2.934 -3.038 -2.296; C -2.972 -2.914 -0.799; O -2.386 -3.893 -0.167; O -3.604 -2.012 -0.236; H -1.568 -1.782 -5.153; H -3.124 -3.442 -6.165; H -4.549 -4.865 -4.684; H -4.417 -4.605 -2.216; O -1.563 -0.721 1.401; O 0.878 -1.869 0.419; O 1.146 0.359 -1.383; O -1.182 1.422 -0.239; O 0.951 0.598 1.478; H 0.675 -2.678 -0.133; H -1.643 1.765 0.542; H 0.442 0.985 2.221; H 0.695 0.186 -2.255; H -2.536 -3.885 0.875; H 1.037 -2.179 1.329; H -1.281 -1.398 2.084; H -2.350 -1.087 0.953; O -4.985 -2.385 2.173; H -4.936 -1.583 2.717; H -4.564 -2.140 1.321; O 3.269 -1.348 -1.899; H 3.941 -0.807 -2.340; H 2.542 -0.719 -1.676; O 1.706 -3.092 2.983; H 2.341 -2.343 2.918; H 2.027 -3.781 2.358; O -3.680 0.606 -1.395; H -3.729 -0.318 -1.079; H -2.800 0.904 -1.084; O -0.977 -0.575 5.384; H -1.785 -0.579 5.919; H -1.082 0.183 4.760; O -1.110 1.264 3.333; H -1.572 0.719 2.662; H -1.582 2.110 3.360; O -2.771 -4.017 2.325; H -3.602 -3.500 2.452; H -2.072 -3.479 2.778; O 4.141 -2.567 0.411; H 3.855 -1.937 1.108; H 3.860 -2.135 -0.432; O 0.488 -4.129 -0.879; H -0.410 -4.379 -0.598; H 1.118 -4.589 -0.281; O 3.128 -0.805 2.388; H 2.373 -0.244 2.074; H 3.665 -0.239 2.962; O -0.874 -2.396 3.341; H -0.928 -1.830 4.149; H 0.069 -2.683 3.254; O 2.559 -4.719 0.886; H 3.096 -5.520 0.990; H 3.197 -3.992 0.646"}], "run_times": ["a search by a learned potential (OrbMol-v2, with a cheap continuum), with single points by B3LYP-D4 in C-PCM water in PySCF, 3 runs (3 to 18 atoms): 18 to 252 s each on 8 vCPUs (AMD EPYC).", "relaxation of the likeliest forms by B3LYP-D4 in C-PCM water, in PySCF, 3 runs (15 to 18 atoms): 50 to 407 s each on 8 vCPUs (AMD EPYC, Intel Xeon).", "a search by a learned potential (OrbMol-v2, with a cheap continuum), with single points and forces by B3LYP-D4 in C-PCM water in PySCF (18 atoms): 146 s on 8 vCPUs (Intel Xeon).", "relaxation of the likeliest forms by B3LYP-D4 in C-PCM water, in PySCF (3 atoms): 17 s on 4 vCPUs (AMD EPYC).", "vibrations by B3LYP-D4 in C-PCM water, in PySCF, 3 runs (3 to 12 atoms): 5 to 366 s each on 4 vCPUs (AMD EPYC).", "def2-TZVPD single points in PySCF, in four functionals in SMD water, and in ωB97M-V also in C-PCM and a vacuum, 10 runs (3 to 18 atoms): 11 to 670 s each on 4 vCPUs (AMD EPYC).", "vibrations by B3LYP-D4 in C-PCM water, in PySCF, 3 runs (15 to 27 atoms): 216 to 1,282 s each on 16 vCPUs (AMD EPYC).", "a search for forms with more bound waters by a learned potential (OrbMol-v2, with a cheap continuum), with single points by B3LYP-D4 in C-PCM water in PySCF, 2 runs (18 to 33 atoms): 66 to 181 s each on 8 vCPUs (AMD EPYC, Intel Xeon).", "a search of outer waters by a learned potential (OrbMol-v2, with a cheap continuum), 13 runs (45 to 66 atoms): 400 to 2,198 s each on 32 vCPUs (AMD EPYC, Intel Xeon).", "relaxation with outer waters by B3LYP-D4 in C-PCM water, in PySCF, 19 runs (45 to 54 atoms): 397 to 1,223 s each on 16 vCPUs (AMD EPYC, Intel Xeon).", "a search of outer waters by a learned potential (OrbMol-v2, with a cheap continuum), with a closed-shell stand-in for the centre, 10 runs (45 to 66 atoms): 612 to 1,987 s each on 32 vCPUs (AMD EPYC, Intel Xeon).", "def2-TZVPD single points in PySCF, in three functionals in SMD water, 8 runs (45 to 51 atoms): 791 to 1,201 s each on 16 vCPUs (AMD EPYC).", "vibrations with outer waters by B3LYP-D4 in C-PCM water, in PySCF, 14 runs (51 to 66 atoms): 1,324 to 5,121 s each on 32 vCPUs (AMD EPYC, Intel Xeon).", "def2-TZVPD single points in PySCF, in three functionals in SMD water, 4 runs (54 to 63 atoms): 702 to 1,725 s each on 32 vCPUs (AMD EPYC, Intel Xeon).", "a search by a learned potential (OrbMol-v2, with a cheap continuum), with single points and forces by B3LYP-D4 in C-PCM water in PySCF (33 atoms): 1,128 s on 16 vCPUs (AMD EPYC).", "relaxation of the likeliest forms by B3LYP-D4 in C-PCM water, in PySCF (30 atoms): 1,721 s on 16 vCPUs (Intel Xeon).", "def2-TZVPD single points in PySCF, in four functionals in SMD water, and in ωB97M-V also in C-PCM and a vacuum, 4 runs (27 to 30 atoms): 1,181 to 2,396 s each on 8 vCPUs (AMD EPYC, Intel Xeon).", "vibrations by B3LYP-D4 in C-PCM water, in PySCF (30 atoms): 1,062 s on 32 vCPUs (AMD EPYC).", "relaxation with outer waters by B3LYP-D4 in C-PCM water, in PySCF, 4 runs (63 to 66 atoms): 1,168 to 1,651 s each on 32 vCPUs (AMD EPYC, Intel Xeon).", "def2-TZVPD single points in PySCF, in three functionals in SMD water (66 atoms): 1,749 s on 60 vCPUs (AMD EPYC).", "ωB97M-V/def2-QZVPPD single point in SMD water, in PySCF, 2 runs (3 to 15 atoms): 8 to 223 s each on 4 vCPUs (AMD EPYC).", "ωB97M-V/def2-QZVPPD single point in SMD water, in PySCF (18 atoms): 264 s on 8 vCPUs (AMD EPYC).", "ωB97M-V/def2-QZVPPD single point in SMD water, in PySCF (30 atoms): 713 s on 32 vCPUs (AMD EPYC)."]}